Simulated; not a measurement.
{"formula": "Ca2LaCu", "space_group": "P4mm", "property": "Bader charges", "method": {"name": "r²SCAN, with Bader's analysis of the density", "program": "our DFT code", "known_error": "In our tests on over 100 crystals, our DFT code's and VASP's mean charges of an element differed by 0.01 e in the median, and by about 0.3 e at most, in perchlorates, where our DFT code's match a calculation with all the electrons."}, "notes": ["Sites are numbered by element in the order of the structure's list, and are given only where an element's atoms differ by 0.05 e or more.", "A Bader charge is not an oxidation state: in a salt it's usually smaller, and in an alloy it also counts how the atoms share the space.", "Our own script averages the atoms' charges, and gives any maximum of the density on a bond between two like atoms of a non-metal or metalloid to those atoms.", "Electrons between the atoms, as in an electride, count as an atom's unless the density has a maximum there."], "caution": "The crystal's structure or ground state is in some doubt; see the notes after the results.", "values": {"mean_charges_e": {"Ca": 0.75, "La": 0.21, "Cu": -1.71}, "charges_of_unlike_sites_e": {"Ca1": 1.09, "Ca2": 0.41}, "mean_basin_volumes_Å3": {"Ca": 27.3, "La": 41.4, "Cu": 33.8}}, "structure": {"cell": {"a": 3.662, "c": 9.687}, "sites": [["Ca", "1a", 0, 0, 0], ["Ca", "1b", 0.5, 0.5, 0.3223], ["La", "1a", 0, 0, 0.6453], ["Cu", "1b", 0.5, 0.5, 0.8151]], "relaxed_in": "r²SCAN", "starting_structure": "a calculated one from the Alexandria database"}, "ground_state": {"method": "r²SCAN", "program": "our DFT code", "energy_above_hull_meV_per_atom": 63, "magnetic_order": "ferromagnetic", "kind_of_order_is_decided_in_this_method": false}, "notes_on_the_results": {"notes": ["The remaining notes are on the crystal's structure and ground state.", "The magnetic order is undecided, since a rougher run with opposed spins, which are slight within the atomic spheres, ended near or below parallel spins and wasn't followed up. DFT often gives a metal weak moments that the real one lacks, so this one's may not be real."]}, "run_times": {"this_property": ["Our DFT code, r²SCAN single point with Bader charges (4 atoms, 1,620 k-points, spin-polarised): 3.2 min on 4 vCPUs (AMD EPYC)."]}}